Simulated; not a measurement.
{"material": "amorphous SiO₂/largely crystalline HfO₂ with an oxide layer of 75% Y and 25% Sc", "family": "dipole layers between amorphous silica and largely crystalline hafnia", "design": {"dopant": "Y", "codopant": "Sc", "share": 25}, "added_cations_1e14_per_cm2": {"Sc": 1.81, "Y": 5.44}, "method": "Learned potentials made this structure. NEP89 quenched the two films, and PET-MAD relaxed them, and then, with every mass set to 25 u, melted the middle of the stack at 5000 K, held it at 3200 K for 4.5 ps, cooled it to 1400 K in 9 ps and then to 100 K, and relaxed it. r²SCAN at 500 eV (PAW, Γ point, dipole correction) then relaxed it for up to 12 steps, towards 0.12 eV/Å. Atoms tagged 0 stayed where the potentials put them, and those tagged 2 moved as one body. The undoped stacks' and crystalline oxides' values were calculated beforehand in the DFT code, with the same PAW files. A threshold shift is the vacuum step of a blank, which is the same stack with a layer of HfO₂, less this stack's.", "check_against_measurements": "This method missed its check: for six elements, differences between mean shifts were 0.32 V off, where 0.25 was allowed and predicting no change gives 0.44. That supports a large change's direction, and not its size. The other quantities are unchecked. Measured with Sc alone, in other stacks: −0.05 V for a whole film of its oxide, with fixed charge taken out (Adachi et al., ECS Transactions 11(4), 157, 2007). Measured with Y alone, in other stacks: −0.14 V for 0.1 nm of its oxide, and −0.22 V for 0.7 nm (Zheng et al., IEEE Transactions on Electron Devices, 2022).", "limits": "There is no silicon channel, gate metal or fixed charge, and the layer was put at the interface by hand. The potentials have no explicit long-range electrostatics. PET-MAD's energies favour large dipoles more than r²SCAN's do, so it probably exaggerates differences between layers. The slab's free faces can set its gap. The melt's height is fixed by an assumed volume for each oxide, which the added thickness mostly repeats.", "note": "This is one small glass. Its step scatters from glass to glass by 0.6 to 1.2 V, depending on the layer, so only the mean of many is a prediction. A state's shares are as the DFT code divides it among the atoms, and another division would give other shares.", "zero_of_the_shifts": "The blank only adds HfO₂ to HfO₂, which should shift nothing, yet its vacuum step lies 0.26 ± 0.05 V from that of the stack with no layer, for an unknown cause. So the zero of these shifts is unsure by about that much, and those from the blank were mostly more negative than the measured ones.", "threshold_shift_of_all_cells_V": {"mean": -0.371, "standard_error": 0.071, "cells": 128, "mean_from_the_stack_with_no_layer": -0.106}, "r2SCAN": {"vacuum_step_hafnia_less_silica_eV": -1.236, "slab_gap_eV": 4.246, "highest_filled_state_shares": {"O": 0.95, "Si": 0.01, "Hf": 0.01, "Y": 0.01, "Sc": 0.01}, "lowest_empty_state_shares": {"O": 0.45, "Si": 0.0, "Hf": 0.53, "Y": 0.02, "Sc": 0.0}, "threshold_shift_V": 0.006, "largest_force_left_eV_per_angstrom": 0.483, "dopants": {"Sc": {"effective_coordination_number": 3.43, "oxygen_bond_angstrom": 1.973, "share_of_its_oxygens_on_Si": 0.75, "share_of_its_oxygens_on_Hf": 0.0}, "Y": {"effective_coordination_number": 5.03, "oxygen_bond_angstrom": 2.257, "share_of_its_oxygens_on_Si": 0.45, "share_of_its_oxygens_on_Hf": 0.41}}, "Si_O_Si_bridges": 42, "oxygens_on_one_Si": 12, "O_O_bonds": 0}, "structure_from_the_learned_potentials": {"cell_angstrom": [10.5, 10.5, 29.0], "elements": "O Si O O Si Si O O O O O Si O Si O Si O O Si O O O O Si Si O Si O Si O Si O O O Si Si O O Si O O O Si O Si O Si Si Si O O O Si Si O O O Si O O O O O O O Si O O O O O O O O O Hf Hf O O O O O O O O Hf O O O O O O O Hf O O O O O O Hf Hf O O O O Hf O Hf Hf O O O Hf Hf O O O O Hf O O O Hf O Hf O O O Hf Hf Hf O Hf O Hf O Hf Hf Hf Hf O O Hf Y O O O O Sc O Sc O Y O O O Y Y O O O Y Y", "tags": "10000011001001100010110110111100101010111001000100110000111000100000101021221112222212211222121221111221111112211112122111212222222222111122111111111111111111111111", "positions_angstrom": [[8.28, 9.519, 9.53], [5.124, 1.172, 6.141], [5.323, 3.706, 8.479], [8.865, 1.651, 5.844], [7.66, 2.62, 6.363], [10.136, 1.412, 6.814], [8.828, 1.027, 14.689], [4.1, 0.419, 10.267], [8.237, 4.099, 6.11], [4.528, 6.225, 8.485], [10.113, 9.459, 11.503], [8.641, 9.618, 7.971], [7.549, 8.554, 5.119], [4.815, 10.366, 11.648], [2.499, 3.373, 12.243], [0.167, 6.698, 8.505], [8.772, 8.165, 7.269], [3.753, 8.69, 8.946], [3.039, 10.087, 9.33], [9.89, 0.076, 7.692], [8.833, 3.156, 10.088], [4.649, 0.804, 12.96], [0.75, 8.021, 7.709], [9.715, 7.928, 11.33], [0.698, 0.103, 11.101], [2.434, 0.303, 8.005], [7.18, 8.808, 10.496], [8.088, 7.812, 11.406], [2.149, 4.277, 10.966], [3.302, 4.3, 9.833], [5.025, 7.752, 8.529], [9.002, 6.321, 5.3], [6.379, 2.175, 10.266], [10.246, 2.674, 7.842], [8.434, 2.304, 13.802], [6.013, 2.256, 8.676], [7.041, 3.041, 14.329], [3.163, 4.462, 7.082], [10.271, 2.712, 9.531], [2.044, 5.784, 11.625], [6.334, 9.882, 11.336], [3.552, 1.296, 5.761], [1.809, 5.321, 6.779], [1.321, 0.656, 12.453], [9.44, 5.14, 6.329], [1.423, 5.681, 8.332], [2.34, 0.419, 6.395], [0.51, 7.4, 14.112], [8.935, 7.883, 5.66], [7.305, 10.165, 7.246], [1.776, 9.714, 10.253], [1.87, 8.203, 13.676], [4.047, 4.688, 8.474], [1.264, 8.144, 6.16], [5.156, 1.198, 7.779], [0.493, 4.634, 6.059], [6.174, 7.888, 9.642], [7.607, 2.901, 11.129], [0.133, 1.244, 10.111], [9.471, 5.82, 7.806], [0.996, 1.225, 5.989], [10.416, 8.448, 5.256], [10.213, 7.066, 12.63], [2.024, 6.709, 5.913], [6.22, 2.295, 5.651], [6.49, 9.203, 6.198], [7.465, 2.416, 7.967], [5.609, 8.139, 7.054], [10.255, 7.159, 9.996], [2.268, 9.375, 5.872], [0.789, 3.793, 10.178], [5.518, 10.246, 5.463], [4.382, 4.982, 23.831], [5.49, 4.968, 20.169], [6.866, 10.231, 22.063], [8.341, 3.231, 23.45], [9.553, 6.831, 19.785], [5.512, 8.335, 20.279], [2.951, 4.923, 19.973], [1.616, 3.228, 22.064], [4.384, 8.48, 23.828], [6.863, 3.232, 22.068], [9.588, 3.24, 21.863], [4.384, 1.481, 23.828], [2.665, 6.644, 18.119], [5.751, 4.982, 22.358], [4.341, 10.233, 21.871], [2.345, 3.265, 18.129], [4.386, 3.847, 14.919], [1.616, 6.728, 22.067], [1.942, 1.476, 23.878], [9.636, 1.483, 23.816], [7.981, 6.223, 18.744], [0.502, 4.978, 22.35], [8.451, 0.716, 18.39], [7.196, 8.482, 23.879], [1.941, 4.976, 23.88], [0.037, 1.489, 19.997], [3.033, 8.562, 19.79], [5.494, 1.483, 20.2], [2.225, 1.302, 17.253], [0.506, 8.477, 22.347], [4.337, 6.733, 21.872], [5.42, 6.715, 18.218], [10.111, 8.246, 15.159], [0.261, 1.485, 17.02], [6.54, 1.52, 18.279], [5.203, 3.201, 18.154], [6.78, 8.206, 18.5], [0.506, 1.477, 22.346], [7.196, 1.48, 23.878], [7.873, 8.341, 16.841], [7.814, 3.205, 18.551], [9.626, 10.14, 19.714], [3.919, 3.138, 19.688], [1.942, 8.479, 23.878], [10.435, 9.555, 18.003], [6.865, 6.731, 22.068], [1.618, 10.228, 22.061], [1.417, 5.068, 18.51], [6.354, 1.16, 16.439], [8.282, 8.588, 19.809], [9.634, 4.983, 23.824], [9.753, 2.538, 18.412], [9.636, 8.48, 23.819], [8.342, 6.729, 23.451], [4.336, 3.236, 21.873], [9.589, 6.732, 21.862], [7.194, 4.981, 23.881], [3.087, 3.227, 23.457], [8.342, 10.229, 23.448], [5.753, 1.48, 22.356], [9.592, 10.232, 21.862], [3.088, 10.227, 23.454], [0.131, 6.845, 18.045], [6.526, 4.837, 18.303], [3.176, 1.183, 19.177], [4.09, 6.665, 19.746], [3.088, 6.727, 23.457], [5.754, 8.481, 22.356], [4.337, 10.131, 19.804], [0.384, 8.46, 20.214], [0.254, 5.194, 20.167], [1.596, 8.406, 18.352], [9.167, 10.098, 16.22], [3.027, 1.294, 15.44], [0.807, 5.916, 14.68], [8.03, 1.816, 12.264], [8.161, 6.029, 14.249], [9.041, 5.134, 12.829], [9.573, 3.466, 13.653], [3.174, 7.256, 12.351], [6.917, 5.26, 16.431], [6.127, 5.086, 14.371], [7.394, 4.357, 11.854], [5.784, 10.014, 18.409], [3.931, 9.09, 12.159], [5.218, 1.907, 14.825], [2.664, 10.356, 13.754], [10.285, 4.249, 17.588], [4.194, 6.131, 13.511], [2.498, 9.802, 17.295], [2.619, 4.591, 13.969], [8.941, 6.37, 16.284]]}, "structure_after_r2SCAN": {"cell_angstrom": [10.5, 10.5, 29.0], "elements": "O Si O O Si Si O O O O O Si O Si O Si O O Si O O O O Si Si O Si O Si O Si O O O Si Si O O Si O O O Si O Si O Si Si Si O O O Si Si O O O Si O O O O O O O Si O O O O O O O O O Hf Hf O O O O O O O O Hf O O O O O O O Hf O O O O O O Hf Hf O O O O Hf O Hf Hf O O O Hf Hf O O O O Hf O O O Hf O Hf O O O Hf Hf Hf O Hf O Hf O Hf Hf Hf Hf O O Hf Y O O O O Sc O Sc O Y O O O Y Y O O O Y Y", "tags": "10000011001001100010110110111100101010111001000100110000111000100000101021221112222212211222121221111221111112211112122111212222222222111122111111111111111111111111", "positions_angstrom": [[8.25, 9.531, 9.532], [5.124, 1.172, 6.141], [5.323, 3.706, 8.479], [8.865, 1.651, 5.844], [7.66, 2.62, 6.363], [10.136, 1.412, 6.814], [8.856, 0.368, 14.405], [4.001, 0.34, 10.35], [8.237, 4.099, 6.11], [4.528, 6.225, 8.485], [10.088, 9.32, 11.532], [8.641, 9.618, 7.971], [7.549, 8.554, 5.119], [4.707, 10.168, 11.678], [2.459, 3.164, 12.105], [0.167, 6.698, 8.505], [8.772, 8.165, 7.269], [3.753, 8.69, 8.946], [2.982, 10.048, 9.336], [9.89, 0.076, 7.692], [8.809, 3.101, 10.099], [4.477, 0.484, 13.061], [0.75, 8.021, 7.709], [9.642, 7.804, 11.33], [0.628, -0.001, 11.1], [2.434, 0.303, 8.005], [7.157, 8.797, 10.494], [8.023, 7.775, 11.397], [2.118, 4.154, 10.9], [3.296, 4.252, 9.807], [5.025, 7.752, 8.529], [9.002, 6.321, 5.3], [6.347, 2.041, 10.241], [10.246, 2.674, 7.842], [8.38, 1.705, 13.671], [6.013, 2.256, 8.676], [6.893, 2.248, 14.157], [3.163, 4.462, 7.082], [10.236, 2.634, 9.519], [1.979, 5.627, 11.592], [6.256, 9.806, 11.361], [3.552, 1.296, 5.761], [1.809, 5.321, 6.779], [1.274, 0.501, 12.463], [9.44, 5.14, 6.329], [1.423, 5.681, 8.332], [2.34, 0.419, 6.395], [0.435, 6.964, 13.992], [8.935, 7.883, 5.66], [7.305, 10.165, 7.246], [1.685, 9.648, 10.192], [1.862, 7.726, 13.674], [4.047, 4.688, 8.474], [1.264, 8.144, 6.16], [5.156, 1.198, 7.779], [0.493, 4.634, 6.059], [6.176, 7.865, 9.627], [7.62, 2.622, 11.106], [0.068, 1.173, 10.134], [9.471, 5.82, 7.806], [0.996, 1.225, 5.989], [10.416, 8.448, 5.256], [10.117, 6.826, 12.539], [2.024, 6.709, 5.913], [6.22, 2.295, 5.651], [6.49, 9.203, 6.198], [7.465, 2.416, 7.967], [5.609, 8.139, 7.054], [10.203, 7.121, 9.973], [2.268, 9.375, 5.872], [0.751, 3.727, 10.129], [5.518, 10.246, 5.463], [4.157, 4.004, 23.522], [5.283, 3.962, 19.809], [6.641, 9.253, 21.755], [8.116, 2.253, 23.142], [9.321, 5.87, 19.501], [5.292, 7.396, 19.952], [2.737, 4.015, 19.717], [1.391, 2.25, 21.756], [4.159, 7.502, 23.519], [6.638, 2.254, 21.759], [9.364, 2.262, 21.554], [4.159, 0.503, 23.519], [2.496, 5.746, 17.812], [5.526, 4.004, 22.049], [4.117, 9.255, 21.562], [2.258, 2.404, 17.825], [4.324, 3.313, 14.794], [1.392, 5.75, 21.758], [1.717, 0.498, 23.569], [9.411, 0.505, 23.508], [7.764, 5.322, 18.436], [0.278, 4.0, 22.041], [8.305, -0.133, 18.302], [6.971, 7.504, 23.57], [1.716, 3.998, 23.571], [-0.06, 0.52, 19.797], [2.796, 7.488, 19.715], [5.295, 0.542, 19.889], [1.931, 0.442, 17.313], [0.281, 7.499, 22.039], [4.113, 5.755, 21.564], [5.236, 5.782, 17.892], [10.055, 7.717, 15.099], [-0.005, 0.707, 16.936], [6.409, 0.585, 18.087], [5.061, 2.2, 17.712], [6.557, 7.322, 18.231], [0.282, 0.499, 22.038], [6.972, 0.502, 23.569], [7.685, 7.586, 16.622], [7.605, 2.346, 18.385], [9.492, 9.204, 19.444], [3.807, 2.277, 19.416], [1.717, 7.501, 23.57], [10.434, 8.772, 17.738], [6.64, 5.753, 21.76], [1.394, 9.25, 21.753], [1.25, 4.161, 18.242], [6.593, 0.214, 16.208], [8.122, 7.662, 19.479], [9.41, 4.005, 23.515], [9.534, 1.749, 18.379], [9.412, 7.501, 23.51], [8.117, 5.751, 23.143], [4.112, 2.258, 21.564], [9.364, 5.754, 21.554], [6.97, 4.003, 23.572], [2.862, 2.249, 23.148], [8.118, 9.251, 23.14], [5.529, 0.502, 22.048], [9.367, 9.254, 21.554], [2.864, 9.249, 23.145], [-0.051, 5.951, 17.802], [6.342, 3.934, 17.895], [2.872, 0.442, 19.236], [3.917, 5.72, 19.452], [2.863, 5.749, 23.148], [5.53, 7.503, 22.047], [3.968, 9.189, 19.405], [0.179, 7.472, 19.926], [0.005, 4.181, 19.862], [1.436, 7.472, 18.204], [8.865, 9.513, 16.024], [2.919, 0.44, 15.599], [0.602, 5.387, 14.372], [8.151, 1.418, 12.045], [8.092, 5.561, 14.052], [9.211, 4.672, 12.842], [9.427, 2.969, 13.725], [3.252, 6.922, 12.32], [6.902, 4.395, 16.1], [6.154, 4.403, 13.986], [7.347, 3.97, 11.982], [5.539, 9.123, 18.111], [3.872, 8.807, 12.065], [5.099, 1.348, 15.032], [2.523, 9.937, 13.686], [10.141, 3.327, 17.379], [4.253, 5.662, 13.354], [2.696, 9.001, 17.686], [2.644, 4.218, 13.893], [8.788, 5.726, 16.079]]}, "run_times": ["melt and quench of 2 cells with the learned potential PET-MAD, 64 runs (164 atoms): 2,374 to 6,176 s each on 4 vCPUs (AMD EPYC, Intel Xeon).", "r²SCAN relaxation, 128 runs (164 atoms): 116 to 1,543 s each on 16 vCPUs (AMD EPYC, Intel Xeon).", "HSE06 single point, 4 runs (164 atoms): 417 to 856 s each on 16 vCPUs (AMD EPYC, Intel Xeon)."]}